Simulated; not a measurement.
{"formula": "Sc2Ni3Al", "space_group": "P6_3/mmc", "property": "plasma frequency and Fermi velocity", "method": {"name": "r²SCAN", "program": "The DFT code and BoltzTraP2 26.3.1", "known_error": "In our tests on 28 metals, its plasma frequencies missed the measured ones by 13% in the median and were mostly too high, most of all in the magnets Fe and FeSn, at 1.7 and 2.6 times the measured."}, "notes": ["BoltzTraP2 interpolated the bands from 630 irreducible k-points. The sums over the Fermi surface are at 300 K, without spin–orbit coupling. The plasma frequency is Drude's, unscreened. All electrons are taken to have one mean free path λ, which isn't calculated. Correlations that make electrons heavier are left out."], "values": {"plasma_frequency_eV": 3.38, "rms_fermi_velocity_1e5_m_per_s": 3.12, "resistivity_times_mean_free_path_1e-16_ohm_m2": 14.3, "lowest_plasma_frequency_eV": 3.07, "highest_plasma_frequency_eV": 3.92, "resistivity_times_mean_free_path_along_best_axis_1e-16_ohm_m2": 10.7, "resistivity_times_mean_free_path_along_worst_axis_1e-16_ohm_m2": 17.2}, "structure": {"cell": {"a": 5.041, "c": 7.775}, "sites": [["Sc", "4f", "1/3", "2/3", 0.0614], ["Ni", "6h", 0.8289, 0.6578, 0.25], ["Al", "2a", 0, 0, 0]], "relaxed_in": "r²SCAN", "starting_structure": "a calculated one from the Open Quantum Materials Database"}, "ground_state": {"method": "r²SCAN", "program": "dft", "energy_above_hull_meV_per_atom": 0, "magnetic_order": "none"}, "notes_on_the_results": {"notes": ["The plasma frequency is 3.07 eV in the ab plane and 3.92 along c, with a root mean square of 3.38. On their own k-mesh, these sums have 0.64 states per eV and atom at the Fermi level.", "The resistivity times λ is 17.2 × 10⁻¹⁶ Ω m² in the ab plane and 10.7 along c, with a harmonic mean of 14.3."]}, "run_times": {"this_property": ["r²SCAN single point with band energies (12 atoms, 320 k-points, bands at 48 k-points): 19 s on 4 vCPUs (AMD EPYC).", "r²SCAN single point with band energies, 6 runs (12 atoms, 320 k-points): from 10 s (bands at 105 k-points) to 20 s (bands at 320 k-points) on 16 vCPUs, summing to 96 s.", "BoltzTraP2, band interpolation and Boltzmann transport, 4 runs (12 atoms, 8 bands): from 3 s (48 irreducible k-points) to 6 s (630 irreducible k-points) on 4 vCPUs (Intel Xeon), summing to 16 s.", "Together these used 28 vCPU-minutes."]}}